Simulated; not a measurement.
{"formula": "CoTa3(PO4)6", "space_group": "P1", "property": "effective masses", "method": {"name": "r²SCAN+U without spin–orbit coupling or phonons, as the bare bands' conductivity masses, averaged over each edge's carriers at 300 K", "program": "The DFT code and BoltzTraP2 26.3.1"}, "notes": ["A carrier's mass is the harmonic mean over directions.", "The distance to the next band is the least at one k-point, among the states within 0.1 eV of the edge.", "A density-of-states mass is that of one band with both spins which would hold as many carriers.", "Spin–orbit coupling on its heavy atoms can change the masses markedly.", "The moments are held in their order, which a real crystal may have lost at 300 K. Another order, even of nearly the same energy, can halve or double a heavy mass.", "Values are capped at 50 mₑ. A heavier mass is only rough, and the interpolation's noise can make it far too light.", "These masses can depend strongly on the U, and with the same U two codes differed by a quarter in one of our tests. Real carriers in such a crystal may hop as small polarons, which are left out.", "Coordinates of k are in the reciprocal axes of the conventional cell.", "The remaining notes are on the crystal's structure and ground state.", "In our tests on oxides, the gap in r²SCAN with a U missed measured ones by 0.5 eV on average, and was about as often too wide as too narrow.", "r²SCAN+U can choose the wrong magnetic order, or give one to a crystal that really has none.", "With a U, an order of the d orbitals can distort a crystal far more than it really does."], "caution": "Some of these results are doubtful; see the notes after them.", "values": {"electron_mass_mₑ": "over 50", "electron_masses_by_direction_mₑ": {"at 4° from [101]": "over 50", "at 13° from the normal to the ac plane": "over 50", "at 13° from [10−1]": "over 50"}, "electron_density_of_states_mass_mₑ": 11, "effective_density_of_conduction_states_at_300_K_per_cm3": 9.4e+20, "conduction_bottom_at": "Γ", "distance_to_the_next_conduction_band_of_its_spin_eV": 0.16, "distance_to_the_conduction_bottom_of_the_other_spin_eV": 2.29, "hole_mass_mₑ": 17, "hole_masses_by_direction_mₑ": {"at 11° from the normal to the ab plane": 12, "at 13° from the normal to the bc plane": 18, "at 11° from b": 25}, "hole_density_of_states_mass_mₑ": 14, "effective_density_of_valence_states_at_300_K_per_cm3": 1.4e+21, "valence_top_at": "near k = (0.01, −0.37, 0.01)", "distance_to_the_next_valence_band_of_its_spin_eV": 0.0, "distance_to_the_valence_top_of_the_other_spin_eV": 0.01}, "structure": {"cell": {"a": 8.606, "b": 8.613, "c": 8.908, "alpha": 118.64, "beta": 90.25, "gamma": 119.93}, "sites": [["Co", "1a", 0, 0, 0], ["Ta", "1a", 0.2152, 0.4291, 0.6481], ["Ta", "1a", 0.4992, 0.9967, 0.4967], ["Ta", "1a", 0.7146, 0.4271, 0.1423], ["P", "1a", 0.1089, 0.4872, 0.3126], ["P", "1a", 0.318, 0.2056, 0.8225], ["P", "1a", 0.3802, 0.2045, 0.3138], ["P", "1a", 0.6134, 0.9314, 0.8255], ["P", "1a", 0.8241, 0.9309, 0.3134], ["P", "1a", 0.8902, 0.5024, 0.8221], ["O", "1a", 0.0727, 0.5137, 0.796], ["O", "1a", 0.1083, 0.3144, 0.1513], ["O", "1a", 0.1409, 0.4931, 0.4861], ["O", "1a", 0.1565, 0.0464, 0.8449], ["O", "1a", 0.2037, 0.049, 0.1542], ["O", "1a", 0.2692, 0.7078, 0.3518], ["O", "1a", 0.2779, 0.3487, 0.7963], ["O", "1a", 0.3573, 0.3448, 0.4886], ["O", "1a", 0.3613, 0.0872, 0.6525], ["O", "1a", 0.4359, 0.0757, 0.3462], ["O", "1a", 0.4444, 0.7208, 0.7964], ["O", "1a", 0.5019, 0.3633, 0.9838], ["O", "1a", 0.5516, 0.3601, 0.2853], ["O", "1a", 0.5681, 0.9262, 0.6552], ["O", "1a", 0.6173, 0.1176, 0.9862], ["O", "1a", 0.6409, 0.9074, 0.3501], ["O", "1a", 0.7276, 0.2907, 0.6508], ["O", "1a", 0.7956, 0.9502, 0.8515], ["O", "1a", 0.8099, 0.7311, 0.2848], ["O", "1a", 0.8399, 0.9472, 0.1545], ["O", "1a", 0.8623, 0.4772, 0.9823], ["O", "1a", 0.8972, 0.6886, 0.8453], ["O", "1a", 0.9238, 0.4742, 0.2858], ["O", "1a", 0.9901, 0.1282, 0.4882]], "relaxed_in": "r²SCAN+U (U = 2.3 eV on Co)", "starting_structure": "a guess, made by putting other elements into another crystal's structure, and relaxing or resizing it with learned potentials"}, "ground_state": {"method": "r²SCAN+U", "program": "dft", "energy_above_hull_meV_per_atom": 0, "magnetic_order": "ferromagnetic", "kind_of_order_is_decided_in_this_method": false}, "notes_on_the_results": {"notes": ["Electrons, whose edge lies at Γ: 74 mₑ at 4° from [101], 120 at 13° from the normal to the ac plane and 330 at 13° from [10−1], with a harmonic mean of 120. Their density-of-states mass, that of one band with both spins which would hold as many carriers as all their valleys do, is 11.2 mₑ. At the edge's own wavevector, the next band of its spin lies 0.18 eV higher. Among the states within 0.1 eV of the edge, that vertical distance falls to about 0.16 eV. The other spin's edge lies about 2.29 eV higher.", "The valence band comes within 0.02 eV of its top at Γ too.", "The gap of these bands, 1.93 eV, is well under HSE06's, 3.34, but HSE06 can overstate the gaps of such compounds, so either may be the nearer.", "The remaining notes are on the crystal's structure and ground state.", "The crystal's structure is within 0.1 Å of space group R3.", "The crystal's relaxation began in space group R3 with 34 atoms in the primitive cell, and didn't keep that symmetry.", "The magnetic order is undecided, since the lowest states are too close to rank with confidence. The spins lie 8.6 Å or more apart and hardly couple, so they would be paramagnetic at all but the lowest temperatures."], "on_the_method": {"known_error": "We have no test on magnets or on bands as narrow as its electrons' and holes', whose masses depend strongly on the functional and the U, and whose real carriers often hop as small polarons."}}, "run_times": {"this_property": ["r²SCAN+U single point with band energies, 6 runs (34 atoms, 108 k-points, spin-polarised): from 53 s (bands at 1 k-point) to 11 min (bands at 320 k-points) on 16 vCPUs, summing to 30 min.", "BoltzTraP2, band interpolation and Boltzmann transport (34 atoms, 17 bands, 380 irreducible k-points): 8 s on 4 vCPUs (AMD EPYC).", "Together these used 8.1 vCPU-hours."]}}